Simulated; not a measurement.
{"formula": "Nb2Co3Ga", "space_group": "P6_3/mmc", "property": "magnetocrystalline anisotropy and orbital moments", "method": {"name": "r²SCAN with spin–orbit coupling, in the projected form, by second variation, summed by tetrahedra, without the spins' canting", "program": "dft", "known_error": "On 20 ferromagnetic metals in our tests, given their measured structures and orders, it had the measured easy direction for 16 and the anisotropy constant within a factor of two for 10, but another order can reverse its sign. r²SCAN has no unique form for spins that can tilt. On 60 random magnets with small cells, in the DFT code but with smearing, older PAW data and coarser k-meshes, the spin–orbit part in its multicollinear form, which we trust less, differed from the projected form's by a median of 21%, and had the other sign for 6."}, "notes": ["The anisotropy is for 0 K, and includes the dipolar energy. We haven't tested the orbital moments against measurements.", "The remaining notes are on the crystal's structure and ground state.", "r²SCAN puts the magnetic metals Cr, Fe and Co too low in energy beside many of their compounds, so one that has been made can seem unstable, most of all where that element is among its competing phases.", "r²SCAN can give a metal moments that are too large, or that the real one lacks, and can choose the wrong order."], "structure": {"cell": {"a": 4.833, "c": 8.137}, "sites": [["Nb", "4f", "1/3", "2/3", 0.0695], ["Co", "6h", 0.8275, 0.655, 0.25], ["Ga", "2a", 0, 0, 0]], "relaxed_in": "r²SCAN", "starting_structure": "a calculated one from the Materials Project"}, "values": {"anisotropy_constant_MJ_per_m3": -1.91, "anisotropy_energy_meV_per_magnetic_atom": -0.33, "easy_plane_at_right_angles_to": "c", "direction_is_clear_of_the_k_point_error": true, "field_that_turns_it_out_of_the_plane_T": 5.3, "spin_magnetisation_T": 0.91, "orbital_moments_μB": {"spins along c": {"Nb": -0.017, "Co": 0.075, "Ga": 0.001}, "spins along a": {"Nb": 0.005, "Co": 0.092, "Ga": -0.003}}}, "ground_state": {"method": "r²SCAN", "program": "dft", "energy_above_hull_meV_per_atom": 55, "magnetic_order": "ferromagnetic"}, "notes_on_the_results": {"notes": ["Spin–orbit coupling is added to the collinear state by second variation. In r²SCAN the spin moments within atomic spheres are Nb 0.41, Co 1.90, Ga −0.03 μB. The magnetic atoms are taken to be those of Co.", "The spins lie in the plane at right angles to c. Along c they cost 0.327 meV per magnetic atom more, so K = −1.91 MJ/m³, to within about 0.05 from the k-points and how they are summed.", "In meV per magnetic atom, the energy along a less that along c is made of −0.318 from spin–orbit coupling in second variation with smearing, +0.018 from removing the smearing and −0.028 from the dipolar fields between the atoms (without a sample's shape). Half the change in each element's spin–orbit energy is Nb −0.101, Co −0.224, Ga +0.008. That splits what two elements cause together equally between them, and would add up to the first part if second order were exact.", "Orbital moments are means over a site's atoms, projected on orthogonalised (Löwdin) atomic orbitals, in second variation, and positive where parallel to the atom's spin.", "As a magnet it has no easy axis, and so no magnetic hardness.", "The dipolar part is summed over the spin density of the run without spin–orbit coupling. It leaves out each atom's field on itself, taking an atom to be all the points that lie nearest to it. With touching spheres as the atoms, it would be −0.026 meV per magnetic atom, in place of −0.028.", "In its projected form, r²SCAN sees the spin density only along the direction that is being tested, so a tilt of the spins away from that direction has no exchange field. Symmetry lets the spins cant when they lie along some of these directions. The projected form leaves out the energy of that canting, which can exceed the whole anisotropy, and reverse its sign.", "The finest k-mesh has 2,560 points. The directions' energies are summed on it by tetrahedra, which have no smearing but converge more slowly with the k-mesh. The density, the spin and orbital moments and the elements' shares have a Gaussian smearing of 0.1 eV. The PAW data and the cutoff, of 561 eV, are the defaults of the DFT code."]}, "run_times": {"this_property": ["r²SCAN single point (12 atoms, 320 k-points, spin-polarised): 27 s on 4 vCPUs (Intel Xeon).", "NumPy and SciPy, dipolar sum over the spin density: 9 s on 4 vCPUs (Intel Xeon).", "r²SCAN single point with force-theorem magnetic anisotropy, continued from the converged state (12 atoms, 320 k-points, 2,560-point k-mesh for the non-self-consistent bands, spin-polarised): 4.0 min on 4 vCPUs (Intel Xeon).", "Together these used 19 vCPU-minutes."]}}